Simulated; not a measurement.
{"formula": "Nd5Bi3", "space_group": "P6_3/mcm", "property": "electric field gradients and quadrupole couplings", "method": {"name": "r²SCAN+rVV10", "program": "our DFT code", "known_error": "In our tests on 74 crystals, 83 quadrupole couplings of various elements lay typically 10% from the measured ones, and within 25% four times in five, though small ones can be far off."}, "notes": ["The gradients are for atoms at rest. Vzz is the tensor's principal value of largest size. A coupling is the size of eQVzz/h, for the isotope's tabulated quadrupole moment Q (Stone, IAEA, INDC(NDS)-0833, 2021, and for Bi arXiv:2503.19488). A site's number counts its element's sites in the structure's order. The gradients are calculated with harder PAW data than usual, which can change the gradients at elements other than Bi by about a tenth.", "Spin–orbit coupling is left out, which can move the gradients at and beside Bi. In our tests it moved some heavy elements' by next to nothing, and Bi's in Bi₂Se₃ by over half.", "In our tests on five metals of lanthanides with 4f in the core, each relaxed in both codes, our DFT code's and VASP's gradients at atoms other than the lanthanide and Pt differed by up to a quarter, and small ones and their asymmetries by more.", "Any hyperfine field from the 4f moments of Nd is left out.", "The remaining notes are on the crystal's structure and ground state.", "Nd is calculated as trivalent, with its 4f electrons held in the core, so their moment and levels are left out. Its PAW file is pslibrary's, regenerated with an added f projector that was set by agreement with VASP.", "The ground state's values with spin–orbit coupling are our DFT code's without it, plus the changes that VASP finds in r²SCAN, since our DFT code can't add it with our PAW files that hold 4f electrons in the core."], "caution": "The crystal's structure or ground state is in some doubt; see the notes after the results.", "values": {"sites": {"Nd1": {"Vzz_1e21_V_per_m2": null}, "Nd2": {"Vzz_1e21_V_per_m2": null}, "Bi": {"Vzz_1e21_V_per_m2": 15.4, "asymmetry": 0.61, "Vzz_axis": "along c", "isotope": "209Bi", "quadrupole_coupling_size_MHz": 157, "highest_NQR_line_MHz": 25.3}}}, "structure": {"cell": {"a": 9.449, "c": 6.536}, "sites": [["Nd", "4d", "1/3", "2/3", 0], ["Nd", "6g", 0.2488, 0, 0.25], ["Bi", "6g", 0.6141, 0, 0.25]], "relaxed_in": "r²SCAN+rVV10", "starting_structure": "a calculated one from the Materials Project"}, "ground_state": {"method": "r²SCAN+rVV10", "program": "our DFT code", "energy_above_hull_meV_per_atom": 0, "magnetic_order_without_4f_moments": "none"}, "notes_on_the_results": {"notes": ["In 10²¹ V/m², Vzz comes out as +11.5 (asymmetry 0.00) at Nd1 and −6.6 (asymmetry 0.18) at Nd2. That isn't given as a value, since the 4f electrons are frozen as a round shell, which leaves out their own gradient.", "By Löwdin's projections, Bi's p orbital along the axis of Vzz holds 1.24 electrons, and the two across it 1.26 each on average. These counts move charge from anions to cations, so they compare only between sites with like neighbours, and to about 0.03 electron. In our tests an imbalance of under 0.2 electron followed the gradient poorly.", "The remaining notes are on the crystal's structure and ground state.", "Learned potentials relaxed some other structures of this formula and put them higher, and DFT didn't calculate them, so one may still be lower."]}, "run_times": {"this_property": ["Our DFT code, r²SCAN+rVV10 single point with electric field gradients, 2 runs (16 atoms, 800 eV cutoff): 29 s (216 k-points) and 48 s (490 k-points) on 16 vCPUs (AMD EPYC).", "Our DFT code, r²SCAN+rVV10 single point (16 atoms, 216 k-points): 23 s on 16 vCPUs (AMD EPYC).", "Together these used 27 vCPU-minutes."]}}